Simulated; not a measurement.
{"property": "hyperfine couplings of a paramagnetic defect, as ESR and ENDOR would see them", "host": "rutile SnO₂", "formula": "SnO2", "defect": "In on a site of Sn", "symbol": "In_Sn", "charge": 0, "spin_S": "1/2", "method": "Every coupling is calculated by DFT, and not measured, in the plane-wave PAW program VASP 6.6.1 (a patched build), with the tensors as in Szász, Hornos, Marsman and Gali (Phys. Rev. B 88, 075202). Each is under its method's name: the screened hybrid HSE06; DD-PBE0, an unscreened hybrid with a share of 1/ε∞ = 0.243 of exact exchange (with ε∞ from r²SCAN in our DFT code); the meta-GGA r²SCAN; or the GGA PBEsol. With less exact exchange a trapped carrier tends to spread further. The cell has 120 sites, on r²SCAN's lattice from our DFT code, with the Γ point alone, a cutoff of 400 eV and the PAW files In_d, O and Sn_d_GW. The starting structure and the spin came from an earlier search over sites, shapes and spins, in r²SCAN and HSE06 in our DFT code. HSE06 relaxed it at that spin, aiming at forces under 0.05 eV/Å. Each method was then made self-consistent at that one structure and spin, from HSE06's orbitals. The contact term includes VASP's perturbative term for the core's polarisation at O, which VASP finds with a GGA's potential in every method. It leaves out the frozen core's polarisation at In and Sn. The calculation is scalar-relativistic, with no spin–orbit coupling, and so has no g shift and no orbital term. It has no vibrations either. Nuclear spins, moments and abundances are from EasySpin's table, after Stone (IAEA INDC(NDS)-0658 and 0650).", "lab_check": "For nuclei other than transition-metal guests' own, the method passed its check against 73 measured couplings of 45 centres: HSE06's median error in a coupling's size was 7%, with 65 within 30%. DD-PBE0's was 7%, r²SCAN's 10% and PBEsol's 19%. HSE06's median error in 16 measured quadrupole couplings' sizes was 8%, and 58 of 71 centres had the point group of their source's model. Signs weren't checked, and many of the measured values were read from abstracts or from others' tables. Another 8 measured centres have no finished calculation.", "known_error": "In tests in HSE06 on a few centres, the largest coupling of the atom with the most spin changed by up to 7% in a cell twice as large (5 centres, in SiC, AlN, Si₃N₄ and HfO₂), by up to 3% with a higher cutoff and finer grids (9 centres), and by under 1% when relaxed further (10). In the first two of those tests, weaker couplings changed by up to 11% and 6%. All of those were at the Γ point. For five more centres in smaller cells of InGaZnO₄, In₂O₃ and ZnO, three of them at a mean-value point, the higher cutoff and finer grids changed none by over 4%. In narrower gaps the spin reaches further, and the errors are larger: for Se⁺ in Si, in PBEsol, 512 sites on a mesh changed the nearest Si's coupling by about 20%, and a weaker one by over a factor of two. Each PAW file was tested on a few small radicals or free ions, against all-electron X2C in PySCF in the same functional, with the coupling's operator by our own code. Each isotope below has VASP's error in a for the worst test with s-like spin, and for the worst with pure p or d spin, whose a comes from polarisation alone, where there was such a test. Those errors are percentages of the all-electron HSE06 value, and a positive one lies on the side away from zero. With p or d spin, much of r²SCAN's and PBEsol's difference from HSE06 in a is this error in the core's treatment, so b and the atoms' spins compare the functionals more fairly. The field gradients weren't tested in that way. Quadrupole couplings of B, Zn, Ga, Ge and In may be somewhat off. Searching 61 defects again, with three times the random moves, found a lower state at 7 of their 183 stable charges (4%).", "definitions": "Couplings are for H = S·A·I, with the state's whole spin S, and include the sign of the isotope's magnetic moment. The isotropic part a is the contact term. The axial part b is half of the dipolar principal value of largest size, so an axial tensor has a + 2b along its axis and a − b across it. At g = 2, 28.0 MHz splits a line by 1 mT. Vzz is the electric field gradient's principal value of largest size, and η is |Vxx − Vyy|/|Vzz|. In the methods other than HSE06, b and Vzz are from the principal values whose axes lie nearest to HSE06's. An atom's spin is the net spin, in electrons, of all the space that is nearer to it than to any other atom, so a vacancy's is shared among its neighbours. The parts by angular momentum are those within its PAW sphere, which misses much of a diffuse orbital and can take in some of a neighbour's. Places are in Å from the defect's middle. They and the axes are in the Cartesian frame of the primitive cell below. A small v is a vacancy.", "structure_in_HSE06": {"in_words": "One In lies on a 6-fold site of Sn, with 6 O at 2.09 to 2.29 Å.", "atoms_as_element_x_y_z_spin": ["In 0.00 0.00 0.00 0.00", "O -0.89 0.89 1.66 0.00", "O 1.59 1.40 -0.08 0.01", "O -1.39 -1.60 -0.08 0.01", "O -0.86 0.86 -1.74 0.00", "O 1.02 -1.02 1.60 0.00", "O 1.04 -1.04 -1.75 0.89"]}, "spin_on_all_atoms_by_element": {"HSE06": {"In": 0.0, "O": 1.02, "Sn": -0.02}, "DD-PBE0": {"In": 0.0, "O": 1.02, "Sn": -0.01}, "r²SCAN": {"In": -0.01, "O": 1.03, "Sn": -0.03}, "PBEsol": {"In": 0.0, "O": 1.03, "Sn": -0.03}}, "isotopes": {"¹¹⁵In": {"I": "9/2", "γ/2π_MHz/T": 9.386, "Q_barn": 0.77, "natural_abundance_percent": 95.71, "tests_on_radicals": {"with s-like spin": {"all_electron_a_in_HSE06_MHz": 3007, "VASP's_error_percent": {"HSE06": -3, "r²SCAN": 0, "PBEsol": 1}}, "with pure p spin": {"all_electron_a_in_HSE06_MHz": -489, "VASP's_error_percent": {"HSE06": -3, "r²SCAN": 2, "PBEsol": -2}}, "VASP's_error_in_b_in_HSE06_percent": 0}}, "¹⁷O": {"I": "5/2", "γ/2π_MHz/T": -5.774, "Q_barn": -0.0256, "natural_abundance_percent": 0.038, "tests_on_radicals": {"with s-like spin": {"all_electron_a_in_HSE06_MHz": -275, "VASP's_error_percent": {"HSE06": 3, "r²SCAN": 15, "PBEsol": 6}}, "with pure p spin": {"all_electron_a_in_HSE06_MHz": -58.8, "VASP's_error_percent": {"HSE06": 5, "r²SCAN": 69, "PBEsol": 19}}, "VASP's_error_in_b_in_HSE06_percent": 2}}, "¹¹⁹Sn": {"I": "1/2", "γ/2π_MHz/T": -15.966, "natural_abundance_percent": 8.59, "tests_on_radicals": {"with s-like spin": {"all_electron_a_in_HSE06_MHz": -4108, "VASP's_error_percent": {"HSE06": -2, "r²SCAN": -3, "PBEsol": 4}}, "with pure p spin": {"all_electron_a_in_HSE06_MHz": -1134, "VASP's_error_percent": {"HSE06": -9, "r²SCAN": -22, "PBEsol": 8}}, "VASP's_error_in_b_in_HSE06_percent": 0}}}, "about_the_shells": "No symmetry was imposed on the runs. The approximate point group has those of the crystal's operations that keep the nearby atoms within 0.07 Å (0.2 Å in a flexible network, if its bonds match), and the main spins and their couplings within 15%, in HSE06 or on a mesh if one was run. Spins and tensors are averaged over it, since the supercell and its k-point often have less symmetry than the defect. Where they split like nuclei by more than that, the group found is too low. A shell is the nuclei of one element that lie about as far from the defect's middle and whose principal values match within about 5% of the largest, by symmetry or by chance. Its values are their mean, and its place, neighbours and axis are those of one of them. Only the defect's own atoms, those with the most spin and the most strongly coupled are given, and none that lies nearly as close to the defect's image in the next cell. The values are for one frozen structure, whose spin can be gathered on fewer atoms than ESR finds. A real centre that hops or tunnels between like distortions shows their average, and one on another of the host's sites may differ.", "approximate_point_group": "Cs", "shells": [{"nucleus": "¹¹⁵In", "count": 1, "role": "the defect's own", "place_Å": "0.00 0.00 0.00", "from_the_nearest_atom_with_the_most_spin_Å": 2.29, "neighbours": "6 O at 2.09 to 2.29 Å", "spin_on_each_atom": {"HSE06": -0.004, "DD-PBE0": -0.004, "r²SCAN": -0.005, "PBEsol": -0.004}, "spin_in_its_sphere_in_HSE06": {"s": -0.002, "p": -0.004, "d": -0.001}, "isotropic_a_MHz": {"HSE06": -42.9, "DD-PBE0": -42.1, "r²SCAN": -52.1, "PBEsol": -52.0}, "axial_b_MHz": {"HSE06": -1.59, "DD-PBE0": -1.57, "r²SCAN": -1.54, "PBEsol": -1.0}, "principal_values_in_HSE06_MHz": [-46.1, -42.1, -40.5], "axis_of_b_in_HSE06": "-0.55 0.55 0.63", "quadrupole_coupling_eQVzz/h_MHz": {"HSE06": 158, "DD-PBE0": 158, "r²SCAN": 139, "PBEsol": 132}, "η_in_HSE06": 0.17}, {"nucleus": "¹⁷O", "count": 1, "role": "the one with the most spin in HSE06", "place_Å": "1.04 -1.04 -1.75", "neighbours": "2 Sn at 2.15 to 2.17 Å and 1 In at 2.29 Å", "spin_on_each_atom": {"HSE06": 0.893, "DD-PBE0": 0.891, "r²SCAN": 0.625, "PBEsol": 0.413}, "spin_in_its_sphere_in_HSE06": {"s": 0.013, "p": 0.709}, "isotropic_a_MHz": {"HSE06": -51.8, "DD-PBE0": -51.2, "r²SCAN": -72.0, "PBEsol": -15.1}, "core's_part_of_a_in_HSE06_MHz": 112, "axial_b_MHz": {"HSE06": -131, "DD-PBE0": -131, "r²SCAN": -92.5, "PBEsol": -58.7}, "principal_values_in_HSE06_MHz": [-313, 79.6, 78.2], "axis_of_b_in_HSE06": "0.71 0.71 0.00", "quadrupole_coupling_eQVzz/h_MHz": {"HSE06": -13.5, "DD-PBE0": -13.5, "r²SCAN": -7.55, "PBEsol": -2.25}, "η_in_HSE06": 0.3}, {"nucleus": "¹¹⁹Sn", "count": 1, "place_Å": "2.57 -2.57 -1.66", "from_the_nearest_atom_with_the_most_spin_Å": 2.15, "neighbours": "6 O at 1.99 to 2.15 Å", "spin_on_each_atom": {"HSE06": -0.006, "DD-PBE0": -0.006, "r²SCAN": -0.007, "PBEsol": -0.005}, "spin_in_its_sphere_in_HSE06": {"s": -0.003, "p": -0.006, "d": -0.003, "f": 0.001}, "isotropic_a_MHz": {"HSE06": 115, "DD-PBE0": 114, "r²SCAN": 130, "PBEsol": 123}, "axial_b_MHz": {"HSE06": 4.57, "DD-PBE0": 4.51, "r²SCAN": 4.11, "PBEsol": 2.54}, "principal_values_in_HSE06_MHz": [124, 112, 108], "axis_of_b_in_HSE06": "-0.71 0.71 -0.05"}, {"nucleus": "¹¹⁹Sn", "count": 1, "place_Å": "0.00 0.00 -3.33", "from_the_nearest_atom_with_the_most_spin_Å": 2.17, "neighbours": "6 O at 2.01 to 2.17 Å", "spin_on_each_atom": {"HSE06": -0.006, "DD-PBE0": -0.006, "r²SCAN": -0.007, "PBEsol": -0.005}, "spin_in_its_sphere_in_HSE06": {"s": -0.003, "p": -0.006, "d": -0.003, "f": 0.001}, "isotropic_a_MHz": {"HSE06": 102, "DD-PBE0": 102, "r²SCAN": 120, "PBEsol": 123}, "axial_b_MHz": {"HSE06": 5.48, "DD-PBE0": 5.42, "r²SCAN": 4.74, "PBEsol": 3.02}, "principal_values_in_HSE06_MHz": [113, 100, 93.4], "axis_of_b_in_HSE06": "0.56 -0.56 0.62"}, {"nucleus": "¹¹⁹Sn", "count": 2, "place_Å": "2.46 2.29 -4.86", "from_the_nearest_atom_with_the_most_spin_Å": 4.78, "neighbours": "6 O at 2.06 to 2.08 Å", "spin_on_each_atom": {"HSE06": 0.0, "DD-PBE0": 0.0, "r²SCAN": -0.001, "PBEsol": -0.001}, "spin_in_its_sphere_in_HSE06": {"d": 0.001}, "isotropic_a_MHz": {"HSE06": 17.1, "DD-PBE0": 17.0, "r²SCAN": 28.3, "PBEsol": 24.9}, "axial_b_MHz": {"HSE06": -0.86, "DD-PBE0": -0.87, "r²SCAN": -0.37, "PBEsol": -0.17}, "principal_values_in_HSE06_MHz": [18.0, 18.0, 15.4], "axis_of_b_in_HSE06": "-0.45 -0.56 0.69"}, {"nucleus": "¹¹⁹Sn", "count": 2, "place_Å": "2.46 2.29 1.54", "from_the_nearest_atom_with_the_most_spin_Å": 4.89, "neighbours": "6 O at 2.04 to 2.08 Å", "spin_on_each_atom": {"HSE06": 0.0, "DD-PBE0": 0.0, "r²SCAN": -0.001, "PBEsol": -0.001}, "isotropic_a_MHz": {"HSE06": 12.9, "DD-PBE0": 12.7, "r²SCAN": 24.7, "PBEsol": 23.6}, "axial_b_MHz": {"HSE06": -0.65, "DD-PBE0": -0.66, "r²SCAN": -0.3, "PBEsol": -0.14}, "principal_values_in_HSE06_MHz": [13.6, 13.5, 11.6], "axis_of_b_in_HSE06": "0.44 0.56 0.70"}, {"nucleus": "¹¹⁹Sn", "count": 1, "place_Å": "-2.30 2.30 -1.67", "from_the_nearest_atom_with_the_most_spin_Å": 4.74, "neighbours": "6 O at 2.04 to 2.07 Å", "spin_on_each_atom": {"HSE06": 0.0, "DD-PBE0": 0.0, "r²SCAN": -0.001, "PBEsol": -0.001}, "isotropic_a_MHz": {"HSE06": 11.7, "DD-PBE0": 11.6, "r²SCAN": 22.3, "PBEsol": 27.4}, "axial_b_MHz": {"HSE06": 0.34, "DD-PBE0": 0.34, "r²SCAN": 0.43, "PBEsol": 0.35}, "principal_values_in_HSE06_MHz": [12.4, 11.4, 11.3], "axis_of_b_in_HSE06": "-0.71 0.71 0.02"}, {"nucleus": "¹¹⁹Sn", "count": 1, "place_Å": "2.46 -2.45 -4.85", "from_the_nearest_atom_with_the_most_spin_Å": 3.69, "neighbours": "6 O at 2.06 to 2.08 Å", "spin_on_each_atom": {"HSE06": 0.0, "DD-PBE0": 0.0, "r²SCAN": -0.001, "PBEsol": -0.001}, "isotropic_a_MHz": {"HSE06": 11.7, "DD-PBE0": 11.6, "r²SCAN": 22.9, "PBEsol": 24.8}, "axial_b_MHz": {"HSE06": -0.46, "DD-PBE0": -0.45, "r²SCAN": -0.38, "PBEsol": -0.25}, "principal_values_in_HSE06_MHz": [12.3, 12.0, 10.7], "axis_of_b_in_HSE06": "-0.45 0.45 0.77"}], "agreement_between_methods": {"about": "Each is against HSE06. The overlap is 1 − Σ|s − s′|/Σ(|s| + |s′|) over all atoms, and is 1 where their spins are the same. The counts and the mean are over the shells above that have a principal value of 5 MHz or more in HSE06, and the mean is of the changes' sizes, in the principal value whose axis lies nearest to that of HSE06's largest. DD-PBE0 has nearly HSE06's share of exact exchange in this host, so their agreement is little test.", "DD-PBE0": {"overlap_of_the_atoms'_spins": 1.0, "shells_with_the_same_sign_of_a": "8 of 8", "same_strongest_shell": true, "mean_change_in_the_largest_principal_value_percent": 1}, "r²SCAN": {"overlap_of_the_atoms'_spins": 0.73, "shells_with_the_same_sign_of_a": "8 of 8", "same_strongest_shell": true, "mean_change_in_the_largest_principal_value_percent": 48}, "PBEsol": {"overlap_of_the_atoms'_spins": 0.53, "shells_with_the_same_sign_of_a": "8 of 8", "same_strongest_shell": true, "mean_change_in_the_largest_principal_value_percent": 55}}, "host_crystal": {"space_group": "P4_2/mnm", "primitive_cell_Å": ["0.0000 0.0000 3.2007", "4.7596 0.0000 0.0000", "0.0000 4.7596 0.0000"], "supercell_matrix": [[-2, 2, -1], [2, -1, -2], [-2, -2, 1]], "nearest_image_Å": 12.4}, "run_times": ["a rough start in PBEsol or PBEsol+U, an HSE06 relaxation, and the couplings in HSE06 and then in the three other methods, in VASP (120 atoms): 6,397 s on 16 vCPUs (Intel Xeon)."]}